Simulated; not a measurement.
{"fragment": "CCHC(C)O", "formula": "C4HO", "face": "Mo(110)", "about": "Part of a network of reactions for the thermal atomic layer deposition of Mo on itself. The slab was cut from the crystal at rev-vdW-DF2's lattice (a = 3.149 Å), and is 6.7 Å thick, with its lowest 50% of atoms held. In rev-vdW-DF2's tests of this slab with Cl, CO and an adatom, a finer k-mesh than the energies' moved an energy of adsorption by up to 0.03 eV (1.5%), a wider cell (where the site was the same) by 0.02 eV (0.8%), and more held layers by 0.02 eV (0.9%), where the percentages are of those energies' mean size. ", "method": "Plane-wave PAW DFT. rev-vdW-DF2 made the structures and vibrations, from starts that learned potentials proposed, and r²SCAN+rVV10, optB88-vdW and RPBE are single points on those structures. optB88-vdW is close kin to rev-vdW-DF2, so their agreement shows little, and RPBE has no dispersion, so it binds large fragments too weakly. A star marks what is adsorbed. Each fragment is alone in its cell on a clean face, where a film that grows is crowded and rough. Energies are electronic, with no zero-point energy unless they say so. The slab is Mo64, with its lowest 32 atoms held, in a cell of 1.12 nm² by 22.5 Å, with a dipole correction. Its k-mesh is 2×2 shifted for structures and 3×3 for energies, which are extrapolated from a Gaussian smearing of 0.2 eV. Each energy had a search for lower electronic states. rev-vdW-DF2's also tested for a magnet, and the other methods have spin only where it found one. Free molecules and solids were relaxed in rev-vdW-DF2 too, in cells and meshes of their own, and each method has one cutoff for them and the slab. Atoms count as bonded within 1.22 times the sum of their covalent radii plus 0.1 Å, and hollows of different stacking aren't told apart. Wavenumbers are with the slab held still, so by the reduced mass the stretch of a bond to one of its atoms is too low, by up to about half where that atom is much the lighter.", "search": "The learned potential PET-MAD relaxed 112 starts, which were made by docking it at random sites. It then tried 96 changes to the lowest. Another learned potential relaxed 144 more starts. DFT relaxed 5 of the proposed structures.", "known_errors": ["Against 9 binding energies of H, O and small molecules on Ru, Rh and Ir, derived from measurements, the mean absolute error was 0.33 eV (29% of the mean size) in rev-vdW-DF2, 0.49 (43%) in r²SCAN+rVV10, 0.33 (29%) in optB88-vdW and 0.29 (25%) in RPBE. In rev-vdW-DF2, all of them were too strong. RPBE's error is mostly that of NH₃ and two alkanes, which it binds too weakly or not at all. In rev-vdW-DF2, 7 differences between them of over 0.2 eV (0.61 on average) were 25% off, and 100% had the right sign. So rev-vdW-DF2 missed our pass mark (0.2 eV and 25%, with differences under 50% off and 85% right in sign). Trends between faces are barely tested. No measured case had a halogen, a precursor or a large ligand, or was on Mo or a compound.", "A random 75 early fragments were searched again, about three times as hard and from another seed. In rev-vdW-DF2 that found a state over 0.1 eV lower (3% of a mean formation energy) in 6 of them, by at most 0.8 eV. The larger ones among them had had about 50 to 65 starts on PET-MAD, where later ones have 112."], "first_starts_that_became_something_else_on_PET-MAD": {"CCCHCO*": 2, "CCHCC* + O*": 1, "cyclo[C(O)CCCH]*": 1}, "formation_energy_eV": {"reaction": "4 CH4(g) + H2O(g) → CCHC(C)O* + 8.5 H2(g)", "rev-vdW-DF2": 3.6, "r²SCAN+rVV10": 4.08, "optB88-vdW": 3.63, "RPBE": 5.15, "range": "1.55 eV, 38% of their mean size (0.48 eV without RPBE)", "signs": "agree"}, "in_rev-vdW-DF2": {"bonded": "C to 3 Mo (×2); C to 1 Mo; C to 2 Mo; O to 1 Mo", "bonds_to_the_slab_Å": {"C1–Mo(s)": [2.03, 2.18, 2.35], "C2–Mo(s)": [2.28], "C4–Mo(s)": [2.3, 2.67], "C5–Mo(s)": [2.08, 2.09, 2.21], "O6–Mo(s)": [2.11]}, "own_bonds_Å": {"C1–C2": 1.43, "C2–H3": 1.09, "C2–C4": 1.47, "C4–C5": 1.45, "C4–O6": 1.34}, "bader_charge_e": -2.25, "bader_charges_e": {"C1": -0.83, "C2": -0.14, "H3": 0.07, "C4": 0.52, "C5": -0.82, "O6": -1.04}, "work_function_eV": {"clean": 4.84, "with_it": 4.98}, "d_band_centre_of_the_bonded_atoms_when_clean_eV": -0.21, "largest_move_of_a_slab_atom_Å": 0.21, "wavenumbers_cm-1": "152 222 263 318 383 421 459 491 582 608 653 753 922 1113 1166 1217 1275 3043", "poses_and_their_eV_above_it_on_the_structures_mesh": [["C to 3 Mo (×2); C to 1 Mo; C to 2 Mo; O to 1 Mo", 0.0], ["C to 3 Mo (×2); C to 1 Mo; C to 2 Mo; O to 1 Mo", 0.12], ["C to 3 Mo (×3); C to 2 Mo; O to 2 Mo", 0.15]], "structure_Å": "C1 0.00 0.00 1.41; C2 0.63 1.03 2.18; H3 1.41 0.85 2.93; C4 0.11 2.39 2.00; C5 -1.14 2.60 1.31; O6 0.85 3.49 2.20; Mo(s) -0.61 -1.46 0.13; Mo(s) -1.61 1.02 0.03; Mo(s) 1.27 1.06 -0.01; Mo(s) 0.34 3.76 0.17; Mo(s) -2.45 3.67 0.10"}, "run_times": ["a search for a fragment's poses with the learned potential PET-MAD (70 atoms): 447 s on 16 vCPUs (AMD EPYC).", "relaxations with a learned potential, and not DFT (70 atoms): 17 s on one shared H100.", "rev-vdW-DF2 relaxation of a slab, 6 runs (64 to 70 atoms): 29 to 136 s each on 16 vCPUs (AMD EPYC).", "rev-vdW-DF2 single point on a slab, with a search for lower electronic states, 3 runs (64 to 70 atoms): 19 to 422 s each on 16 vCPUs (AMD EPYC).", "r²SCAN+rVV10 single point on a slab, with a search for lower electronic states, 2 runs (64 to 70 atoms): 123 to 248 s each on 16 vCPUs (AMD EPYC).", "optB88-vdW single point on a slab, with a search for lower electronic states, 2 runs (64 to 70 atoms): 37 to 46 s each on 16 vCPUs (AMD EPYC).", "RPBE single point on a slab, with a search for lower electronic states, 2 runs (64 to 70 atoms): 32 to 46 s each on 16 vCPUs (AMD EPYC).", "rev-vdW-DF2 force constants of an adsorbate by finite differences in the DFT code (70 atoms): 655 s on 16 vCPUs (AMD EPYC)."]}